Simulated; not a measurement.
{"formula": "C4H14F5N2Sc", "space_group": "Ibam", "property": "infrared spectrum", "method": {"name": "r²SCAN+rVV10, from the harmonic vibrations at Γ and the Born charges, with the response to a field in r²SCAN", "program": "dft", "known_error": "In our tests of r²SCAN on 200 measured infrared and Raman lines of 41 crystals, half of the frequencies were within 1.6% and nine in ten within 7%, soft ones worst, but no intensity was compared with a measurement."}, "notes": ["By symmetry, the optical modes are 20Ag + 21B1g + 17B2g + 17B3g, seen in Raman spectra alone; 17B1u + 22B2u + 22B3u, seen in infrared spectra alone; and 17Au, seen in neither.", "Only a few kinds of bond are examined in naming a mode's motion, so it may also stretch others.", "The lines are at their harmonic, transverse frequencies. Stability away from Γ wasn't calculated. Intensities are areas, averaged over directions and for a mole of the formula as it's written. A relative one has the largest as 100, and is null where symmetry forbids the line. Brackets give the direction of the field that is absorbed. Only the main shares of the kinetic energy are given.", "Harmonic stretches of bonds to H lie several per cent above the real ones.", "The remaining notes are on the crystal's structure and ground state.", "The gap in r²SCAN+rVV10 is typically 20 to 30% too narrow, by our tests."], "values": {"infrared_active_lines": 61, "strongest_line_cm-1": 3033, "its_intensity_km_per_mol": 2793, "total_intensity_km_per_mol": 9896, "highest_polar_longitudinal_frequency_cm-1": 3492, "lines": [{"frequency_cm-1": 53, "symmetry": "B1u (∥ c)", "relative_intensity": 0, "raman_active": false, "kinetic_energy": "F 81%"}, {"frequency_cm-1": 54, "symmetry": "B2g", "relative_intensity": null, "raman_active": true, "kinetic_energy": "F 51%, Sc 28%"}, {"frequency_cm-1": 58, "symmetry": "B3u (∥ a)", "relative_intensity": 0, "raman_active": false, "kinetic_energy": "C 39%, F 24%, N 21%", "motion": "shifts C₄H₁₄N₂ groups"}, {"frequency_cm-1": 66, "symmetry": "B1g", "relative_intensity": null, "raman_active": true, "kinetic_energy": "F 99%"}, {"frequency_cm-1": 76, "symmetry": "B3g", "relative_intensity": null, "raman_active": true, "kinetic_energy": "F 56%, Sc 30%"}, {"frequency_cm-1": 84, "symmetry": "B2u (∥ b)", "relative_intensity": 0, "raman_active": false, "kinetic_energy": "C 36%, F 26%, N 22%", "motion": "shifts C₄H₁₄N₂ groups"}, {"frequency_cm-1": 92, "symmetry": "Au", "relative_intensity": null, "raman_active": false, "kinetic_energy": "F 54%, N 22%, C 17%"}, {"frequency_cm-1": 98, "symmetry": "B3u (∥ a)", "relative_intensity": 1, "raman_active": false, "kinetic_energy": "C 48%, F 37%"}, {"frequency_cm-1": 101, "symmetry": "B2u (∥ b)", "relative_intensity": 0, "raman_active": false, "kinetic_energy": "F 65%, C 23%"}, {"frequency_cm-1": 101, "symmetry": "B2g", "relative_intensity": null, "raman_active": true, "kinetic_energy": "H 55%, C 44%"}, {"frequency_cm-1": 102, "symmetry": "Ag", "relative_intensity": null, "raman_active": true, "kinetic_energy": "F 38%, N 34%, C 17%", "motion": "turns C₄H₁₄N₂ groups"}, {"frequency_cm-1": 104, "symmetry": "B1u (∥ c)", "relative_intensity": 0, "raman_active": false, "kinetic_energy": "C 49%, F 25%, H 15%"}, {"frequency_cm-1": 117, "symmetry": "B3g", "relative_intensity": null, "raman_active": true, "kinetic_energy": "F 52%, H 16%, C 16%"}, {"frequency_cm-1": 122, "symmetry": "B2u (∥ b)", "relative_intensity": 0, "raman_active": false, "kinetic_energy": "C 46%, F 43%"}, {"frequency_cm-1": 126, "symmetry": "B3u (∥ a)", "relative_intensity": 0, "raman_active": false, "kinetic_energy": "F 76%, C 15%"}, {"frequency_cm-1": 130, "symmetry": "B1g", "relative_intensity": null, "raman_active": true, "kinetic_energy": "F 34%, N 33%, C 16%", "motion": "turns C₄H₁₄N₂ groups"}, {"frequency_cm-1": 135, "symmetry": "Au", "relative_intensity": null, "raman_active": false, "kinetic_energy": "C 65%, H 19%", "motion": "bends C₄H₁₄N₂ groups"}, {"frequency_cm-1": 138, "symmetry": "B3u (∥ a)", "relative_intensity": 1, "raman_active": false, "kinetic_energy": "F 88%"}, {"frequency_cm-1": 153, "symmetry": "B2u (∥ b)", "relative_intensity": 0, "raman_active": false, "kinetic_energy": "F 88%"}, {"frequency_cm-1": 155, "symmetry": "B1u (∥ c)", "relative_intensity": 0, "raman_active": false, "kinetic_energy": "C 39%, H 36%", "motion": "bends C₄H₁₄N₂ groups"}, {"frequency_cm-1": 163, "symmetry": "B3g", "relative_intensity": null, "raman_active": true, "kinetic_energy": "H 40%, C 33%, F 17%", "motion": "turns C₄H₁₄N₂ groups"}, {"frequency_cm-1": 168, "symmetry": "B2g", "relative_intensity": null, "raman_active": true, "kinetic_energy": "F 57%, C 20%"}, {"frequency_cm-1": 180, "symmetry": "B1u (∥ c)", "relative_intensity": 5, "raman_active": false, "kinetic_energy": "Sc 35%, F 32%, H 15%"}, {"frequency_cm-1": 189, "symmetry": "B3u (∥ a)", "relative_intensity": 4, "raman_active": false, "kinetic_energy": "F 45%, N 26%"}, {"frequency_cm-1": 192, "symmetry": "B3g", "relative_intensity": null, "raman_active": true, "kinetic_energy": "C 51%, H 39%", "motion": "bends C₄H₁₄N₂ groups"}, {"frequency_cm-1": 193, "symmetry": "B2g", "relative_intensity": null, "raman_active": true, "kinetic_energy": "F 82%"}, {"frequency_cm-1": 194, "symmetry": "B2u (∥ b)", "relative_intensity": 5, "raman_active": false, "kinetic_energy": "F 51%, N 22%"}, {"frequency_cm-1": 202, "symmetry": "Au", "relative_intensity": null, "raman_active": false, "kinetic_energy": "F 53%, H 23%, C 18%"}, {"frequency_cm-1": 206, "symmetry": "Ag", "relative_intensity": null, "raman_active": true, "kinetic_energy": "F 91%"}, {"frequency_cm-1": 208, "symmetry": "B2g", "relative_intensity": null, "raman_active": true, "kinetic_energy": "C 40%, F 28%, H 26%"}, {"frequency_cm-1": 212, "symmetry": "B3g", "relative_intensity": null, "raman_active": true, "kinetic_energy": "F 85%"}, {"frequency_cm-1": 220, "symmetry": "Au", "relative_intensity": null, "raman_active": false, "kinetic_energy": "F 57%, H 22%, C 19%"}, {"frequency_cm-1": 238, "symmetry": "Ag", "relative_intensity": null, "raman_active": true, "kinetic_energy": "F 67%, C 16%"}, {"frequency_cm-1": 249, "symmetry": "B1g", "relative_intensity": null, "raman_active": true, "kinetic_energy": "F 53%, C 20%, N 15%"}, {"frequency_cm-1": 252, "symmetry": "B1u (∥ c)", "relative_intensity": 23, "raman_active": false, "kinetic_energy": "H 51%, N 25%, F 21%", "motion": "bends C₄H₁₄N₂ groups"}, {"frequency_cm-1": 253, "symmetry": "B2u (∥ b)", "relative_intensity": 0, "raman_active": false, "kinetic_energy": "F 80%"}, {"frequency_cm-1": 262, "symmetry": "B3u (∥ a)", "relative_intensity": 0, "raman_active": false, "kinetic_energy": "F 83%"}, {"frequency_cm-1": 265, "symmetry": "Au", "relative_intensity": null, "raman_active": false, "kinetic_energy": "H 53%, N 21%", "motion": "bends C₄H₁₄N₂ groups"}, {"frequency_cm-1": 317, "symmetry": "B3u (∥ a)", "relative_intensity": 1, "raman_active": false, "kinetic_energy": "F 56%, N 21%"}, {"frequency_cm-1": 323, "symmetry": "B2u (∥ b)", "relative_intensity": 0, "raman_active": false, "kinetic_energy": "F 56%, N 22%"}, {"frequency_cm-1": 324, "symmetry": "B2g", "relative_intensity": null, "raman_active": true, "kinetic_energy": "F 35%, N 34%, H 28%"}, {"frequency_cm-1": 329, "symmetry": "B3g", "relative_intensity": null, "raman_active": true, "kinetic_energy": "N 36%, F 35%, H 25%"}, {"frequency_cm-1": 361, "symmetry": "Ag", "relative_intensity": null, "raman_active": true, "kinetic_energy": "N 58%, H 24%", "motion": "bends C₄H₁₄N₂ groups"}, {"frequency_cm-1": 361, "symmetry": "B1g", "relative_intensity": null, "raman_active": true, "kinetic_energy": "N 42%, H 21%, C 16%", "motion": "bends C₄H₁₄N₂ groups"}, {"frequency_cm-1": 371, "symmetry": "Ag", "relative_intensity": null, "raman_active": true, "kinetic_energy": "C 59%, H 24%, N 17%", "motion": "bends C₄H₁₄N₂ groups"}, {"frequency_cm-1": 371, "symmetry": "B1g", "relative_intensity": null, "raman_active": true, "kinetic_energy": "C 55%, H 23%, N 21%", "motion": "bends C₄H₁₄N₂ groups"}, {"frequency_cm-1": 373, "symmetry": "B1u (∥ c)", "relative_intensity": 4, "raman_active": false, "kinetic_energy": "F 81%", "motion": "stretches Sc–F"}, {"frequency_cm-1": 389, "symmetry": "B1g", "relative_intensity": null, "raman_active": true, "kinetic_energy": "Sc 73%"}, {"frequency_cm-1": 395, "symmetry": "Au", "relative_intensity": null, "raman_active": false, "kinetic_energy": "F 56%, H 33%"}, {"frequency_cm-1": 405, "symmetry": "B3g", "relative_intensity": null, "raman_active": true, "kinetic_energy": "H 73%, N 16%", "motion": "bends C₄H₁₄N₂ groups"}, {"frequency_cm-1": 408, "symmetry": "B2g", "relative_intensity": null, "raman_active": true, "kinetic_energy": "H 74%, N 18%", "motion": "bends C₄H₁₄N₂ groups"}, {"frequency_cm-1": 412, "symmetry": "B1u (∥ c)", "relative_intensity": 1, "raman_active": false, "kinetic_energy": "H 52%, F 33%", "motion": "bends C₄H₁₄N₂ groups"}, {"frequency_cm-1": 414, "symmetry": "Au", "relative_intensity": null, "raman_active": false, "kinetic_energy": "F 55%, H 36%"}, {"frequency_cm-1": 416, "symmetry": "B1g", "relative_intensity": null, "raman_active": true, "kinetic_energy": "F 95%", "motion": "stretches Sc–F"}, {"frequency_cm-1": 438, "symmetry": "B1u (∥ c)", "relative_intensity": 10, "raman_active": false, "kinetic_energy": "F 81%", "motion": "stretches Sc–F"}, {"frequency_cm-1": 458, "symmetry": "B3u (∥ a)", "relative_intensity": 25, "raman_active": false, "kinetic_energy": "F 48%, Sc 46%", "motion": "stretches Sc–F"}, {"frequency_cm-1": 459, "symmetry": "B2u (∥ b)", "relative_intensity": 24, "raman_active": false, "kinetic_energy": "Sc 50%, F 48%", "motion": "stretches Sc–F"}, {"frequency_cm-1": 474, "symmetry": "B3g", "relative_intensity": null, "raman_active": true, "kinetic_energy": "Sc 47%, F 40%", "motion": "stretches Sc–F"}, {"frequency_cm-1": 476, "symmetry": "B2g", "relative_intensity": null, "raman_active": true, "kinetic_energy": "Sc 48%, F 40%", "motion": "stretches Sc–F"}, {"frequency_cm-1": 493, "symmetry": "Ag", "relative_intensity": null, "raman_active": true, "kinetic_energy": "F 99%", "motion": "stretches Sc–F"}, {"frequency_cm-1": 521, "symmetry": "B2u (∥ b)", "relative_intensity": 0, "raman_active": false, "kinetic_energy": "C 44%, H 28%, N 26%", "motion": "bends C₄H₁₄N₂ groups"}, {"frequency_cm-1": 521, "symmetry": "B3u (∥ a)", "relative_intensity": 0, "raman_active": false, "kinetic_energy": "C 42%, H 27%, N 25%", "motion": "bends C₄H₁₄N₂ groups"}, {"frequency_cm-1": 549, "symmetry": "Au", "relative_intensity": null, "raman_active": false, "kinetic_energy": "F 100%", "motion": "stretches Sc–F"}, {"frequency_cm-1": 757, "symmetry": "B1u (∥ c)", "relative_intensity": 0, "raman_active": false, "kinetic_energy": "H 94%", "motion": "bends C₄H₁₄N₂ groups"}, {"frequency_cm-1": 769, "symmetry": "Au", "relative_intensity": null, "raman_active": false, "kinetic_energy": "H 95%", "motion": "bends C₄H₁₄N₂ groups"}, {"frequency_cm-1": 804, "symmetry": "B3g", "relative_intensity": null, "raman_active": true, "kinetic_energy": "H 90%", "motion": "bends C₄H₁₄N₂ groups"}, {"frequency_cm-1": 814, "symmetry": "B2g", "relative_intensity": null, "raman_active": true, "kinetic_energy": "H 89%", "motion": "bends C₄H₁₄N₂ groups"}, {"frequency_cm-1": 912, "symmetry": "Au", "relative_intensity": null, "raman_active": false, "kinetic_energy": "H 84%, C 16%", "motion": "bends C₄H₁₄N₂ groups"}, {"frequency_cm-1": 923, "symmetry": "B1u (∥ c)", "relative_intensity": 1, "raman_active": false, "kinetic_energy": "H 83%, C 17%", "motion": "bends C₄H₁₄N₂ groups"}, {"frequency_cm-1": 957, "symmetry": "B2u (∥ b)", "relative_intensity": 0, "raman_active": false, "kinetic_energy": "C 59%, H 23%, N 18%"}, {"frequency_cm-1": 958, "symmetry": "B3u (∥ a)", "relative_intensity": 0, "raman_active": false, "kinetic_energy": "C 59%, H 24%, N 17%"}, {"frequency_cm-1": 1005, "symmetry": "B1g", "relative_intensity": null, "raman_active": true, "kinetic_energy": "C 48%, H 45%"}, {"frequency_cm-1": 1007, "symmetry": "Ag", "relative_intensity": null, "raman_active": true, "kinetic_energy": "C 50%, H 44%"}, {"frequency_cm-1": 1032, "symmetry": "B1g", "relative_intensity": null, "raman_active": true, "kinetic_energy": "C 59%, N 28%", "motion": "stretches C–N"}, {"frequency_cm-1": 1032, "symmetry": "B2g", "relative_intensity": null, "raman_active": true, "kinetic_energy": "H 87%", "motion": "bends C₄H₁₄N₂ groups"}, {"frequency_cm-1": 1035, "symmetry": "Ag", "relative_intensity": null, "raman_active": true, "kinetic_energy": "C 58%, N 30%", "motion": "stretches C–N"}, {"frequency_cm-1": 1035, "symmetry": "B3g", "relative_intensity": null, "raman_active": true, "kinetic_energy": "H 87%", "motion": "bends C₄H₁₄N₂ groups"}, {"frequency_cm-1": 1062, "symmetry": "B3u (∥ a)", "relative_intensity": 0, "raman_active": false, "kinetic_energy": "C 54%, H 23%, N 23%", "motion": "stretches C–N"}, {"frequency_cm-1": 1064, "symmetry": "B2u (∥ b)", "relative_intensity": 0, "raman_active": false, "kinetic_energy": "C 56%, H 23%, N 21%"}, {"frequency_cm-1": 1075, "symmetry": "B1g", "relative_intensity": null, "raman_active": true, "kinetic_energy": "C 59%, H 38%"}, {"frequency_cm-1": 1075, "symmetry": "Ag", "relative_intensity": null, "raman_active": true, "kinetic_energy": "C 60%, H 38%"}, {"frequency_cm-1": 1078, "symmetry": "B1u (∥ c)", "relative_intensity": 3, "raman_active": false, "kinetic_energy": "H 97%", "motion": "bends C₄H₁₄N₂ groups"}, {"frequency_cm-1": 1081, "symmetry": "Au", "relative_intensity": null, "raman_active": false, "kinetic_energy": "H 98%", "motion": "bends C₄H₁₄N₂ groups"}, {"frequency_cm-1": 1157, "symmetry": "B3u (∥ a)", "relative_intensity": 0, "raman_active": false, "kinetic_energy": "H 81%", "motion": "bends C₄H₁₄N₂ groups"}, {"frequency_cm-1": 1159, "symmetry": "B2u (∥ b)", "relative_intensity": 3, "raman_active": false, "kinetic_energy": "H 82%", "motion": "bends C₄H₁₄N₂ groups"}, {"frequency_cm-1": 1228, "symmetry": "B1g", "relative_intensity": null, "raman_active": true, "kinetic_energy": "H 58%, C 35%", "motion": "bends C₄H₁₄N₂ groups"}, {"frequency_cm-1": 1232, "symmetry": "Ag", "relative_intensity": null, "raman_active": true, "kinetic_energy": "H 60%, C 32%", "motion": "bends C₄H₁₄N₂ groups"}, {"frequency_cm-1": 1234, "symmetry": "B2g", "relative_intensity": null, "raman_active": true, "kinetic_energy": "H 60%, C 37%", "motion": "bends C₄H₁₄N₂ groups"}, {"frequency_cm-1": 1235, "symmetry": "B3g", "relative_intensity": null, "raman_active": true, "kinetic_energy": "H 61%, C 37%", "motion": "bends C₄H₁₄N₂ groups"}, {"frequency_cm-1": 1311, "symmetry": "B1u (∥ c)", "relative_intensity": 1, "raman_active": false, "kinetic_energy": "H 75%, C 21%", "motion": "bends C₄H₁₄N₂ groups"}, {"frequency_cm-1": 1319, "symmetry": "B2u (∥ b)", "relative_intensity": 0, "raman_active": false, "kinetic_energy": "H 73%, C 21%", "motion": "bends C₄H₁₄N₂ groups"}, {"frequency_cm-1": 1321, "symmetry": "B3u (∥ a)", "relative_intensity": 0, "raman_active": false, "kinetic_energy": "H 73%, C 22%", "motion": "bends C₄H₁₄N₂ groups"}, {"frequency_cm-1": 1322, "symmetry": "Au", "relative_intensity": null, "raman_active": false, "kinetic_energy": "H 78%, C 20%", "motion": "bends C₄H₁₄N₂ groups"}, {"frequency_cm-1": 1337, "symmetry": "B3g", "relative_intensity": null, "raman_active": true, "kinetic_energy": "H 97%", "motion": "bends C₄H₁₄N₂ groups"}, {"frequency_cm-1": 1342, "symmetry": "B2g", "relative_intensity": null, "raman_active": true, "kinetic_energy": "H 96%", "motion": "bends C₄H₁₄N₂ groups"}, {"frequency_cm-1": 1352, "symmetry": "B3g", "relative_intensity": null, "raman_active": true, "kinetic_energy": "H 80%", "motion": "bends C₄H₁₄N₂ groups"}, {"frequency_cm-1": 1353, "symmetry": "B1u (∥ c)", "relative_intensity": 0, "raman_active": false, "kinetic_energy": "H 87%", "motion": "bends C₄H₁₄N₂ groups"}, {"frequency_cm-1": 1354, "symmetry": "B2g", "relative_intensity": null, "raman_active": true, "kinetic_energy": "H 82%", "motion": "bends C₄H₁₄N₂ groups"}, {"frequency_cm-1": 1356, "symmetry": "Au", "relative_intensity": null, "raman_active": false, "kinetic_energy": "H 83%", "motion": "bends C₄H₁₄N₂ groups"}, {"frequency_cm-1": 1384, "symmetry": "Ag", "relative_intensity": null, "raman_active": true, "kinetic_energy": "H 71%, C 24%", "motion": "bends C₄H₁₄N₂ groups"}, {"frequency_cm-1": 1385, "symmetry": "B1g", "relative_intensity": null, "raman_active": true, "kinetic_energy": "H 71%, C 23%", "motion": "bends C₄H₁₄N₂ groups"}, {"frequency_cm-1": 1409, "symmetry": "B3u (∥ a)", "relative_intensity": 0, "raman_active": false, "kinetic_energy": "H 66%, C 32%", "motion": "bends C₄H₁₄N₂ groups"}, {"frequency_cm-1": 1415, "symmetry": "B2u (∥ b)", "relative_intensity": 0, "raman_active": false, "kinetic_energy": "H 68%, C 29%", "motion": "bends C₄H₁₄N₂ groups"}, {"frequency_cm-1": 1418, "symmetry": "Ag", "relative_intensity": null, "raman_active": true, "kinetic_energy": "H 59%, C 40%", "motion": "bends C₄H₁₄N₂ groups"}, {"frequency_cm-1": 1419, "symmetry": "B1g", "relative_intensity": null, "raman_active": true, "kinetic_energy": "H 59%, C 40%", "motion": "bends C₄H₁₄N₂ groups"}, {"frequency_cm-1": 1477, "symmetry": "B1g", "relative_intensity": null, "raman_active": true, "kinetic_energy": "H 93%", "motion": "bends C₄H₁₄N₂ groups"}, {"frequency_cm-1": 1494, "symmetry": "B3u (∥ a)", "relative_intensity": 0, "raman_active": false, "kinetic_energy": "H 92%", "motion": "bends C₄H₁₄N₂ groups"}, {"frequency_cm-1": 1495, "symmetry": "B2u (∥ b)", "relative_intensity": 0, "raman_active": false, "kinetic_energy": "H 91%", "motion": "bends C₄H₁₄N₂ groups"}, {"frequency_cm-1": 1500, "symmetry": "B1g", "relative_intensity": null, "raman_active": true, "kinetic_energy": "H 93%", "motion": "bends C₄H₁₄N₂ groups"}, {"frequency_cm-1": 1507, "symmetry": "Ag", "relative_intensity": null, "raman_active": true, "kinetic_energy": "H 93%", "motion": "bends C₄H₁₄N₂ groups"}, {"frequency_cm-1": 1521, "symmetry": "Ag", "relative_intensity": null, "raman_active": true, "kinetic_energy": "H 91%", "motion": "bends C₄H₁₄N₂ groups"}, {"frequency_cm-1": 1523, "symmetry": "B2u (∥ b)", "relative_intensity": 1, "raman_active": false, "kinetic_energy": "H 92%", "motion": "bends C₄H₁₄N₂ groups"}, {"frequency_cm-1": 1526, "symmetry": "B3u (∥ a)", "relative_intensity": 1, "raman_active": false, "kinetic_energy": "H 91%", "motion": "bends C₄H₁₄N₂ groups"}, {"frequency_cm-1": 1569, "symmetry": "B1g", "relative_intensity": null, "raman_active": true, "kinetic_energy": "H 88%", "motion": "bends C₄H₁₄N₂ groups"}, {"frequency_cm-1": 1569, "symmetry": "B2u (∥ b)", "relative_intensity": 3, "raman_active": false, "kinetic_energy": "H 88%", "motion": "bends C₄H₁₄N₂ groups"}, {"frequency_cm-1": 1574, "symmetry": "Ag", "relative_intensity": null, "raman_active": true, "kinetic_energy": "H 89%", "motion": "bends C₄H₁₄N₂ groups"}, {"frequency_cm-1": 1577, "symmetry": "B3u (∥ a)", "relative_intensity": 5, "raman_active": false, "kinetic_energy": "H 90%", "motion": "bends C₄H₁₄N₂ groups"}, {"frequency_cm-1": 1613, "symmetry": "B2g", "relative_intensity": null, "raman_active": true, "kinetic_energy": "H 99%", "motion": "bends C₄H₁₄N₂ groups"}, {"frequency_cm-1": 1619, "symmetry": "B3g", "relative_intensity": null, "raman_active": true, "kinetic_energy": "H 98%", "motion": "bends C₄H₁₄N₂ groups"}, {"frequency_cm-1": 1623, "symmetry": "B1u (∥ c)", "relative_intensity": 3, "raman_active": false, "kinetic_energy": "H 98%", "motion": "bends C₄H₁₄N₂ groups"}, {"frequency_cm-1": 1637, "symmetry": "Au", "relative_intensity": null, "raman_active": false, "kinetic_energy": "H 98%", "motion": "bends C₄H₁₄N₂ groups"}, {"frequency_cm-1": 1668, "symmetry": "B2u (∥ b)", "relative_intensity": 3, "raman_active": false, "kinetic_energy": "H 97%", "motion": "bends C₄H₁₄N₂ groups"}, {"frequency_cm-1": 1670, "symmetry": "B3u (∥ a)", "relative_intensity": 1, "raman_active": false, "kinetic_energy": "H 97%", "motion": "bends C₄H₁₄N₂ groups"}, {"frequency_cm-1": 1690, "symmetry": "B1g", "relative_intensity": null, "raman_active": true, "kinetic_energy": "H 97%", "motion": "bends C₄H₁₄N₂ groups"}, {"frequency_cm-1": 1693, "symmetry": "Ag", "relative_intensity": null, "raman_active": true, "kinetic_energy": "H 97%", "motion": "bends C₄H₁₄N₂ groups"}, {"frequency_cm-1": 2996, "symmetry": "B1g", "relative_intensity": null, "raman_active": true, "kinetic_energy": "H 95%", "motion": "stretches C–H symmetrically"}, {"frequency_cm-1": 2999, "symmetry": "Ag", "relative_intensity": null, "raman_active": true, "kinetic_energy": "H 95%", "motion": "stretches C–H symmetrically"}, {"frequency_cm-1": 3006, "symmetry": "B2u (∥ b)", "relative_intensity": 0, "raman_active": false, "kinetic_energy": "H 95%", "motion": "stretches C–H symmetrically"}, {"frequency_cm-1": 3010, "symmetry": "B3u (∥ a)", "relative_intensity": 0, "raman_active": false, "kinetic_energy": "H 95%", "motion": "stretches C–H symmetrically"}, {"frequency_cm-1": 3020, "symmetry": "B1g", "relative_intensity": null, "raman_active": true, "kinetic_energy": "H 95%"}, {"frequency_cm-1": 3031, "symmetry": "B2u (∥ b)", "relative_intensity": 7, "raman_active": false, "kinetic_energy": "H 95%", "motion": "stretches C–H symmetrically"}, {"frequency_cm-1": 3031, "symmetry": "B2g", "relative_intensity": null, "raman_active": true, "kinetic_energy": "H 91%", "motion": "stretches C–H antisymmetrically"}, {"frequency_cm-1": 3032, "symmetry": "Ag", "relative_intensity": null, "raman_active": true, "kinetic_energy": "H 95%", "motion": "stretches C–H symmetrically"}, {"frequency_cm-1": 3033, "symmetry": "B1u (∥ c)", "relative_intensity": 100, "raman_active": false, "kinetic_energy": "H 90%", "motion": "stretches N–H antisymmetrically"}, {"frequency_cm-1": 3034, "symmetry": "B3g", "relative_intensity": null, "raman_active": true, "kinetic_energy": "H 91%", "motion": "stretches C–H antisymmetrically"}, {"frequency_cm-1": 3037, "symmetry": "B3u (∥ a)", "relative_intensity": 14, "raman_active": false, "kinetic_energy": "H 95%", "motion": "stretches C–H symmetrically"}, {"frequency_cm-1": 3045, "symmetry": "B3g", "relative_intensity": null, "raman_active": true, "kinetic_energy": "H 90%", "motion": "stretches N–H antisymmetrically"}, {"frequency_cm-1": 3047, "symmetry": "B2g", "relative_intensity": null, "raman_active": true, "kinetic_energy": "H 90%", "motion": "stretches N–H antisymmetrically"}, {"frequency_cm-1": 3052, "symmetry": "B1u (∥ c)", "relative_intensity": 12, "raman_active": false, "kinetic_energy": "H 90%", "motion": "stretches C–H antisymmetrically"}, {"frequency_cm-1": 3054, "symmetry": "Au", "relative_intensity": null, "raman_active": false, "kinetic_energy": "H 91%", "motion": "stretches C–H antisymmetrically"}, {"frequency_cm-1": 3057, "symmetry": "B1g", "relative_intensity": null, "raman_active": true, "kinetic_energy": "H 95%"}, {"frequency_cm-1": 3059, "symmetry": "Ag", "relative_intensity": null, "raman_active": true, "kinetic_energy": "H 95%", "motion": "stretches N–H"}, {"frequency_cm-1": 3059, "symmetry": "Au", "relative_intensity": null, "raman_active": false, "kinetic_energy": "H 90%", "motion": "stretches N–H antisymmetrically"}, {"frequency_cm-1": 3066, "symmetry": "B3u (∥ a)", "relative_intensity": 52, "raman_active": false, "kinetic_energy": "H 96%", "motion": "stretches N–H"}, {"frequency_cm-1": 3074, "symmetry": "B2u (∥ b)", "relative_intensity": 12, "raman_active": false, "kinetic_energy": "H 96%", "motion": "stretches N–H"}, {"frequency_cm-1": 3093, "symmetry": "B3g", "relative_intensity": null, "raman_active": true, "kinetic_energy": "H 90%", "motion": "stretches C–H antisymmetrically"}, {"frequency_cm-1": 3095, "symmetry": "B2g", "relative_intensity": null, "raman_active": true, "kinetic_energy": "H 90%", "motion": "stretches C–H antisymmetrically"}, {"frequency_cm-1": 3095, "symmetry": "B1u (∥ c)", "relative_intensity": 0, "raman_active": false, "kinetic_energy": "H 90%", "motion": "stretches C–H antisymmetrically"}, {"frequency_cm-1": 3097, "symmetry": "Au", "relative_intensity": null, "raman_active": false, "kinetic_energy": "H 90%", "motion": "stretches C–H antisymmetrically"}, {"frequency_cm-1": 3483, "symmetry": "Ag", "relative_intensity": null, "raman_active": true, "kinetic_energy": "H 93%", "motion": "stretches N–H"}, {"frequency_cm-1": 3484, "symmetry": "B1g", "relative_intensity": null, "raman_active": true, "kinetic_energy": "H 93%", "motion": "stretches N–H"}, {"frequency_cm-1": 3485, "symmetry": "B2u (∥ b)", "relative_intensity": 17, "raman_active": false, "kinetic_energy": "H 93%", "motion": "stretches N–H"}, {"frequency_cm-1": 3486, "symmetry": "B3u (∥ a)", "relative_intensity": 0, "raman_active": false, "kinetic_energy": "H 93%", "motion": "stretches N–H"}]}, "structure": {"cell": {"a": 9.098, "b": 11.274, "c": 8.245}, "sites": [["N", "8j", 0.2127, 0.2837, 0], ["H", "8j", 0.2041, 0.1936, 0], ["H", "16k", 0.0066, 0.3046, 0.1075], ["H", "16k", 0.1386, 0.5, 0.1065], ["H", "16k", 0.2309, 0.1887, 0.3967], ["Sc", "4a", 0, 0, 0.25], ["C", "8j", 0.064, 0.3373, 0], ["C", "8j", 0.0757, 0.4714, 0], ["F", "4c", 0, 0, 0], ["F", "16k", 0.1551, 0.1258, 0.2412]], "relaxed_in": "r²SCAN+rVV10", "starting_structure": "a measured one from the Crystallography Open Database"}, "ground_state": {"method": "r²SCAN+rVV10", "program": "dft", "energy_above_hull_meV_per_atom": 45, "magnetic_order": "none"}, "notes_on_the_results": {"notes": ["The Born charges, as means over directions and each element's atoms, are −0.68 for N, 0.22 for H, 3.68 for Sc, 0.23 for C and −1.28 for F. A line's dipole needn't follow from the mean Born charges, since their principal values run from −0.11 to 1.21 for H, from −0.04 to 0.71 for C and from −2.33 to −0.72 for F."]}, "run_times": {"this_property": ["r²SCAN+rVV10 finite-difference Γ-point phonons with their ground state (52 atoms, 3×3×3 k-mesh): 2.8 min on 16 vCPUs (AMD EPYC).", "r²SCAN DFPT permittivity and Born charges with their ground state (52 atoms, 3×3×3 k-mesh, further k-points of its own for the field's response): 15 s on 16 vCPUs (AMD EPYC).", "Together these used 49 vCPU-minutes."]}}